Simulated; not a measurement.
{"formula": "EuZnCl4", "space_group": "I4_1/a", "property": "orbital make-up of the electronic states", "method": {"name": "r²SCAN+rVV10, with Löwdin's projections of the states", "program": "our DFT code", "known_error": "In our tests on 61 crystals, our DFT code and VASP agreed within 0.05 eV on a centre and 1 point on a share nine times in ten, but another choice of orbitals often changes a share by 10 to 60% of itself, and typically moves a centre by 0.1 eV, or by 0.3 for an early metal's d and 0.7 for a metal's p."}, "notes": ["Our DFT code projects the states on free atoms' orbitals, made orthogonal by Löwdin's method, and our own script averages over energy, so counts and shares are approximate.", "A shell's centre is the mean energy of the middle 80% of its filled states, over all its element's atoms, and its marks are the means around their 10% and 90% points. Its count includes its share of the bonds, so a formally empty shell has one too.", "In our tests against measurement (in arXiv:1505.05245 and arXiv:2007.11150), r²SCAN put the d states of Zn and Cd 1.6 to 3.2 eV too high.", "The shares of the highest filled and the lowest empty state are means over any states that are degenerate with them. Those within 0.3 eV can differ, since a flatter band nearby can outweigh that state.", "The d shell of Eu is wide enough to take in part of the neighbours' states, so its weight in the filled states can be too high.", "These states are calculated without spin–orbit coupling, which would split Eu 4f.", "The remaining notes are on the crystal's structure and ground state.", "r²SCAN can make the volume of a compound of divalent Eu 5% too small.", "r²SCAN puts europium's filled 4f states too high, so the real gap may be much wider than r²SCAN's.", "r²SCAN+rVV10 can choose the wrong magnetic order, or give one to a crystal that really has none."], "caution": "Some of these results are doubtful; see the notes after them.", "structure": {"origin_choice": 2, "cell": {"a": 6.442, "c": 14.126}, "sites": [["Eu", "4a", 0, 0.25, 0.125], ["Zn", "4b", 0, 0.25, 0.625], ["Cl", "16f", 0.1592, 0.0092, 0.2923]], "relaxed_in": "r²SCAN+rVV10", "starting_structure": "a calculated one, made by putting other elements into a structure from the Materials Project or the Crystallography Open Database and relaxing it with the learned potential PET-OMat"}, "values": {"filled_shells": {"Eu 5d": {"electrons_per_atom": 0.8, "centre_eV": -5.65, "lower_mark_eV": -7.4, "upper_mark_eV": -4.6}, "Eu 4f": {"electrons_per_atom": 7.0, "centre_eV": -0.04, "lower_mark_eV": -0.1, "upper_mark_eV": 0.0}, "Zn 3d": {"electrons_per_atom": 9.9, "centre_eV": -8.79, "lower_mark_eV": -9.0, "upper_mark_eV": -7.4}, "Cl 3p": {"electrons_per_atom": 5.5, "centre_eV": -5.32, "lower_mark_eV": -7.3, "upper_mark_eV": -4.2}}, "shares_within_0.3_eV_of_the_valence_band_top_percent": {"Eu 4f": 99, "Cl 3p": 1}, "shares_within_0.3_eV_of_the_conduction_band_bottom_percent": {"Eu 5d": 29, "Cl 3p": 9, "Eu 4f": 2, "the rest": 61}, "shares_of_the_highest_filled_state_percent": {"Eu 4f": 98, "Cl 3p": 1}, "shares_of_the_lowest_empty_state_percent": {"Cl 3p": 7, "Eu 5d": 2, "Eu 4f": 1, "the rest": 90}, "other_spins_edge_below_the_valence_band_top_eV": 3.92, "other_spins_edge_above_the_conduction_band_bottom_eV": 0.15, "top_and_bottom_have_opposite_spins": false}, "ground_state": {"method": "r²SCAN+rVV10", "program": "our DFT code", "energy_above_hull_meV_per_atom": 9, "magnetic_order": "ferromagnetic", "kind_of_order_is_decided_in_this_method": false}, "notes_on_the_results": {"notes": ["Energies are from the valence-band top, and states are counted down to −12 eV, or −17 for Eu 5d, Zn 3d and Cl 3p. A shell may have gaps between its marks, so its centre is a mean and needn't be a level. Weight in a distant band can pull a mark far out, and the centre too.", "The rest of the states lies in shells that aren't named, such as most elements' outer s, or in no orbital, as between the atoms. At the conduction-band bottom it is so large that the named shells are a poor description. Most metals' empty p shells aren't projected on, so their neighbours' counts and shares take in part of that weight.", "The remaining notes are on the crystal's structure and ground state.", "The magnetic order is undecided, since the lowest states are too close to rank with confidence."]}, "run_times": {"this_property": ["Our DFT code, r²SCAN+rVV10 single point with density of states (12 atoms, 5×5×5 k-mesh, 10×10×10 k-mesh for the density of states, spin-polarised): 28 s on 16 vCPUs (AMD EPYC)."]}}